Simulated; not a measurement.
{"formula": "Na2TiF6", "space_group": "P321", "property": "band gap under pressure", "method": {"name": "r²SCAN, from cells of slightly less and more volume with the shape and atoms relaxed, at 0 K", "program": "dft", "known_error": "In our tests of r²SCAN on nine mostly stiff crystals without moments, the gap's dE/d ln V was on average 1.0 eV from the measured one and its dE/dP 7 meV per GPa, though a soft crystal's error per GPa can be many times that."}, "notes": ["The remaining notes are on the crystal's structure and ground state.", "The gap of a halide in r²SCAN is typically 25 to 35% too narrow, by our tests."], "caution": "Some of these results are doubtful; see the notes after them.", "values": {"gap_slope_with_pressure_meV_per_GPa": 24.0, "gap_slope_with_log_volume_eV": -0.83, "least_direct_gap_slope_with_log_volume_eV": -1.0, "hydrostatic_bulk_modulus_GPa": 34.4}, "structure": {"cell": {"a": 9.163, "c": 5.076}, "sites": [["Na", "3e", 0.3724, 0, 0], ["Na", "3f", 0.708, 0, 0.5], ["Ti", "1a", 0, 0, 0], ["Ti", "2d", "1/3", "2/3", 0.5001], ["F", "6g", 0.0837, 0.1933, 0.7898], ["F", "6g", 0.1407, 0.5904, 0.7108], ["F", "6g", 0.2252, 0.4728, 0.2897]], "relaxed_in": "r²SCAN", "starting_structure": "a calculated one from the Materials Project"}, "ground_state": {"method": "r²SCAN", "program": "dft", "energy_above_hull_meV_per_atom": 0, "band_gap_eV": 5.53, "magnetic_order": "none"}, "notes_on_the_results": {"notes": ["With 2% less and more volume (steps of 0.02 in ln V), and the shape and atoms relaxed, the pressure changes by +0.73 and −0.65 GPa, which is a bulk modulus of 34.4 GPa. Each 1% of volume changes a by 0.24% and c by 0.53%.", "The r²SCAN gap changes by +17 meV when squeezed and by −16 meV when stretched, so dE/d ln V is −0.83 eV and dE/dP is 24.0 meV per GPa.", "The least direct gap changes by +21 meV when squeezed and by −19 meV when stretched, so its dE/d ln V is −1.00 eV and its dE/dP is 29.2 meV per GPa.", "A slope of under 1 eV in the volume is within the method's error, so even its sign is unsure."]}, "run_times": {"this_property": ["r²SCAN relaxation in a fixed cell, 5 runs (27 atoms, 128 k-points): from 15 s (2 steps) to 25 s (3 steps) on 16 vCPUs (AMD EPYC), summing to 99 s.", "r²SCAN single point with band energies, 2 runs (27 atoms, 36 k-points, bands at 16 k-points): 29 to 31 s each on 4 vCPUs (AMD EPYC).", "r²SCAN single point with band energies (27 atoms, 36 k-points, bands at 16 k-points): 10 s on 16 vCPUs (AMD EPYC).", "Together these used 33 vCPU-minutes."]}}